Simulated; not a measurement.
{"formula": "Rb2NbF6", "space_group": "P-3m1", "property": "electronic permittivity and Born charges", "method": {"name": "HSE06 perturbation theory, with the ions held, on the structure from r²SCAN, in its magnetic order", "program": "dft", "known_error": "In our tests of HSE06 on 15 magnetic insulators, beside four in which it gave no value or didn't finish, the electronic permittivity was typically 6% from the measured one, and no crystal's mean error was much over 10%, except in two compounds of Eu, whose values were 20 and 51% too high, but no tested crystal had a moment on a 4d or 5d metal."}, "notes": ["The indices and the reflectance, at normal incidence, hold well below the gap and above the vibrations, and the polarisability is by Clausius and Mossotti's relation. A single permittivity is a mean over directions, and the single index and the reflectance follow from the mean electronic permittivity. The principal indices are listed lowest first, and the birefringence is their spread.", "Tensors have x along a and y in the plane of a and b, and a Born tensor is that of the atom at its site's listed position, with a row for each direction of the field.", "The structure's stability wasn't tested in HSE06.", "The remaining notes are on the crystal's structure and ground state.", "r²SCAN can choose the wrong magnetic order, or give one to a crystal that really has none."], "caution": "Some of these results are doubtful; see the notes after them.", "values": {"electronic_permittivity": 2.18, "refractive_index": 1.48, "principal_refractive_indices": [1.465, 1.481, 1.481], "birefringence": 0.016, "reflectance_below_the_gap": 0.037, "electronic_polarisability_Å3_per_formula_unit": 10.2, "electronic_permittivity_tensor": [[2.19, 0, 0], [0, 2.19, 0], [0, 0, 2.15]], "born_charges_e": [{"site": "Rb", "mean": 1.28, "tensor": [[1.28, 0, 0], [0, 1.28, 0], [0, 0, 1.29]]}, {"site": "Nb", "mean": 4.22, "tensor": [[4.49, 0, 0], [0, 4.49, 0], [0, 0, 3.67]]}, {"site": "F", "mean": -1.13, "tensor": [[-1.37, 0.33, 0.45], [0.33, -0.98, -0.26], [0.5, -0.29, -1.04]]}]}, "structure": {"cell": {"a": 6.148, "c": 4.616}, "sites": [["Rb", "2d", "1/3", "2/3", 0.297], ["Nb", "1a", 0, 0, 0], ["F", "6i", 0.1605, 0.8395, 0.7807]], "relaxed_in": "r²SCAN", "starting_structure": "a measured one from the Crystallography Open Database"}, "ground_state": {"method": "r²SCAN", "program": "dft", "energy_above_hull_meV_per_atom": 0, "magnetic_order": "antiferromagnetic"}, "notes_on_the_results": {"notes": ["Where the gap without exact exchange is narrow or closed, as it is here, HSE06's electronic permittivity can be far off.", "The remaining notes are on the crystal's structure and ground state.", "Learned potentials relaxed some other structures of this formula and put them higher, and DFT didn't calculate them, so one may still be lower.", "Without a U, the gap in r²SCAN of a compound with moments on an open d shell can be several times too narrow."]}, "run_times": {"this_property": ["HSE06 single point (18 atoms, 36 k-points, spin-polarised): 15 s on 16 vCPUs (AMD EPYC).", "HSE06 DFPT permittivity and Born charges with their ground state (18 atoms, 36 k-points, further k-points of its own for the field's response, spin-polarised): 5.3 min on 32 vCPUs (Intel Xeon).", "Together these used 2.9 vCPU-hours."]}}